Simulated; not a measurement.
{"formula": "KErMo2O8", "space_group": "Pbcn", "property": "band gap", "method": {"name": "HSE06, without phonons or spin–orbit coupling", "program": "our DFT code"}, "notes": ["Real 4f levels can lie within the gap, and absorb light below it.", "The remaining notes are on the crystal's structure and ground state.", "Er is calculated as trivalent, with its 4f electrons held in the core, so their moment and levels are left out. Its PAW file is pslibrary's, regenerated with an added f projector that was set by agreement with VASP."], "values": {"band_gap_eV": 4.98, "gap_type": "direct", "valence_top_at": "Γ", "conduction_bottom_at": "Γ", "least_direct_gap_eV": 4.98}, "structure": {"cell": {"a": 5.038, "b": 18.55, "c": 7.86}, "sites": [["K", "4c", 0, 0.2252, 0.25], ["Er", "4c", 0, 0.9963, 0.25], ["Mo", "8d", 0.0209, 0.4002, 0.5094], ["O", "8d", 0.1055, 0.3139, 0.985], ["O", "8d", 0.2343, 0.4038, 0.3312], ["O", "8d", 0.2421, 0.4076, 0.6862], ["O", "8d", 0.2477, 0.034, 0.5031]], "relaxed_in": "r²SCAN", "starting_structure": "a measured one from the Crystallography Open Database"}, "ground_state": {"method": "r²SCAN", "program": "our DFT code", "energy_above_hull_meV_per_atom": 0, "band_gap_eV": 3.91, "magnetic_order_without_4f_moments": "none"}, "notes_on_the_results": {"on_the_method": {"known_error": "In our tests on 35 oxides of early transition metals to which it gave over 4 eV, HSE06's gap was always wider than the measured one, mostly an edge of absorption, by 1.0 eV on average."}}, "run_times": {"this_property": ["Our DFT code, HSE06 single point with band energies (48 atoms, 8 k-points, bands at 5 k-points): 2.6 min on 32 vCPUs (AMD EPYC)."]}}